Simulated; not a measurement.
{"property": "formation energy and charge levels of a defect in a 2D semiconductor or insulator", "host": "monolayer MoS₂ (2H)", "formula": "MoS2", "defect": "Ge on a site of Mo", "symbol": "Ge_Mo", "series": ["Atoms on a site of Mo, in monolayer MoS₂, with what is put in changing", "Monolayers with Ge on the site of a cation, with the host changing"], "method": "Plane-wave PAW DFT in our DFT code, on a free-standing monolayer that repeats only in its plane, with no symmetry and no vibrations. r²SCAN+rVV10 made 90 rough relaxations in a cell of 48 sites at one k-point, from different sites, remade bonds, random moves and net spins, and from the lowest neutral shapes among 120 relaxations in the learned potential PET-MAD and in another. r²SCAN+rVV10 relaxed the lowest few at each charge in the main cell of 108 sites at Γ, and HSE06, which has no dispersion here, relaxed the lowest few of those, and each charge's shape at the next. r²SCAN+rVV10 also tried HSE06's lowest. rev-vdW-DF2 relaxed only r²SCAN+rVV10's lowest, or failing that HSE06's. Each of these three functionals has its own lattice, which is held. Forces were brought under 0.025 eV/Å. The charges from −2 to +2 were tried. The screened hybrid is a single point on HSE06's structure. It is r²SCAN with a share of exact exchange that follows the sheet's calculated screening, from 6% at short range to 100% at long range. Spin–orbit coupling is only in the values that name it, which are single points with any moment along the normal. Each listed charge's lowest state in the main cell was tested by our DFT code's search for lower electronic states. A charged cell is corrected to a lone defect by our own form of the dielectric-slab correction (after Komsa and others, Phys. Rev. X 4, 031044), with r²SCAN+rVV10's static polarisabilities and the far atoms' potentials.", "lab_check_and_known_error": "This kind missed its lab check for levels, sites and ionisation energies, and passed it for the type of doping. The levels were measured by tunnelling in Mo and W dichalcogenides on substrates, while these sheets are free, and are themselves uncertain by 0.1 to 0.35 eV. With spin–orbit shifts added, HSE06's one-electron levels missed 21 measured depths by 0.30 eV on average (14% of the gap, against a mark of 10%), mostly by being shallower, and ordered 87% of clearly different pairs rightly. Its charge transition levels missed 12 by 0.29 eV (15%), the screened hybrid's by 0.27 (14%), and both ordered only 55% rightly. HSE06 had the measured type of doping in 24 of 26 cases, and the site, shape or spin in 10 of 14, some of them measured on thicker crystals, and two hosts' ionisation energies missed by 3% on average. Before doubtful measurements were set aside those were 25 of 29, 10 of 15 and, for three hosts, 6%. No formation energy was checked against a measurement. In r²SCAN+rVV10, and mostly in Mo and W dichalcogenides, a cell about twice as large moved formation energies and levels by 0.02 eV on average (under 1% of the mean energy or gap), though a shallow carrier's can move by 0.2. In that functional VASP repeated 49 formation energies to 0.02 eV on average (0.7% of their mean size), and 99 levels to under 0.01 eV (0.3% of the gap). In 59 cases from across this kind, a search with three times the starts found an HSE06 state that was over 0.1 eV lower (4% of a typical gap) at 10 of 195 charges, by up to 0.85 eV, though at none in a Mo or W dichalcogenide.", "definitions": "A defect counts as named while its guests stay near their sites and no other atom leaves its own by most of a bond. Other defects of the same atoms, such as swaps, weren't searched in full. Charge transition levels are thermodynamic, between the lowest shapes and spins found at each charge, and include the weakly screened energy of charging a sheet in vacuum. Of the band gaps, only the screened hybrid's and G₀W₀'s have that energy too, so a level just beyond another method's edge (a negative depth) can be inside a free sheet's gap. The screened hybrid's depths can be a few tenths of an eV too large, as its gap is mostly wider than G₀W₀'s and lacks spin–orbit coupling. A substrate or a dielectric would narrow the gap, and make donors and acceptors shallower. A carrier spreads over the cell if its mean weight on the outer half of the atoms is over 60% of that on all. A charge that is only such a carrier isn't counted, and a method that doesn't hold a charge has no value for its levels. A defect that is positive at mid-gap acts as a donor, and one that is negative as an acceptor, while a neutral one may still be a deep trap. There two charges are given where a level lies within 0.1 eV, and a neutral defect's spread carrier counts as given up. The screening length is 2π times the in-plane polarisability. One-electron levels are Kohn–Sham eigenvalues above that method's valence band, aligned by the far atoms with no charge correction. They're among the ten bands on either side of the last filled one, less those that spread over the cell. Without spin or spin–orbit coupling each holds two electrons. HSE06's solid reservoirs have r²SCAN+rVV10's cells, which are scaled to its own minimum unless they hold layers, chains or molecules. In a limit that is rich in one of the host's elements, the monolayer sets the other's, and no further compound is considered. A method in which the monolayer is unstable against its elements has no such limits. Heights count from the bent sheet, and nearest atoms are in Å from the defect's middle, with z along the normal. Moments are Hirshfeld's. A small v is a vacancy.", "notes": ["Ge_Mo(+1) is counted, in r²SCAN+rVV10 and the runs that start from it, with a net spin of 1 μB.", "Ge_Mo(+1) has another spin within 0.05 eV in HSE06, so its spin is undecided.", "Ge_Mo(0) has another spin within 0.05 eV in HSE06, so its spin is undecided.", "In r²SCAN+rVV10 the level to the charge +2 lies well inside the valence band, and isn't listed."], "host_values": {"lattice_constants_Å": {"HSE06": [3.15], "r²SCAN+rVV10": [3.172], "rev-vdW-DF2": [3.17]}, "bonds_in_HSE06_Å": {"Mo–S": [2.39]}, "band_gap_eV": {"HSE06": 2.22, "screened hybrid": 2.75, "r²SCAN+rVV10": 1.77, "rev-vdW-DF2": 1.73, "r²SCAN+rVV10 with spin–orbit coupling": 1.73, "G₀W₀ from r²SCAN, on HSE06's structure": 2.49}, "valence_band_from_the_vacuum_eV": {"HSE06": -6.38, "screened hybrid": -6.66, "r²SCAN+rVV10": -6.16, "rev-vdW-DF2": -6.16, "r²SCAN+rVV10 with spin–orbit coupling": -6.12}, "static_screening_length_in_r²SCAN+rVV10_Å": 42.2, "formation_energy_eV_per_formula_unit": {"HSE06": -2.92, "r²SCAN+rVV10": -2.78, "rev-vdW-DF2": -2.68}}, "formation_energy_when_neutral_eV": {"from diamond-structure Ge and bcc Mo": {"HSE06": 5.69, "r²SCAN+rVV10": 5.39, "rev-vdW-DF2": 5.22}, "on the two limits": "They are lower bounds, since a guest's own compounds with the host's elements may form first, which can raise them by several eV.", "Mo-rich, with Ge from diamond-structure Ge": {"HSE06": 5.69, "r²SCAN+rVV10": 5.39, "rev-vdW-DF2": 5.22}, "S-rich, with Ge from diamond-structure Ge": {"HSE06": 2.77, "r²SCAN+rVV10": 2.62, "rev-vdW-DF2": 2.55}}, "charge_with_the_Fermi_level_at_mid_gap": {"HSE06": "0 or -1", "screened hybrid": "0 or -1", "r²SCAN+rVV10": "0 or -1", "rev-vdW-DF2": "0 or -1"}, "charges_stable_within_the_gap": {"HSE06": [1, 0, -1, -2], "screened hybrid": [1, 0, -1, -2]}, "charge_transition_levels": [{"transition": "(+1/0)", "caution": "Some of these results are doubtful; see the notes after them.", "from_the_vacuum_eV": {"HSE06": -6.06, "screened hybrid": -6.05, "r²SCAN+rVV10": -6.08, "rev-vdW-DF2": -6.18, "r²SCAN+rVV10 with spin–orbit coupling": -6.07}, "above_the_valence_band_eV": {"HSE06": 0.31, "screened hybrid": 0.61, "r²SCAN+rVV10": 0.08, "rev-vdW-DF2": -0.02, "r²SCAN+rVV10 with spin–orbit coupling": 0.05}, "below_the_conduction_band_eV": {"HSE06": 1.91, "screened hybrid": 2.14, "r²SCAN+rVV10": 1.69, "rev-vdW-DF2": 1.74, "r²SCAN+rVV10 with spin–orbit coupling": 1.68}, "notes_on_the_results": {"caution": ["At the charge +1, r²SCAN+rVV10 has another shape or spin than HSE06, and rev-vdW-DF2 starts from that."]}}, {"transition": "(0/-1)", "from_the_vacuum_eV": {"HSE06": -5.22, "screened hybrid": -5.21, "r²SCAN+rVV10": -5.22, "rev-vdW-DF2": -5.27, "r²SCAN+rVV10 with spin–orbit coupling": -5.23}, "above_the_valence_band_eV": {"HSE06": 1.15, "screened hybrid": 1.45, "r²SCAN+rVV10": 0.94, "rev-vdW-DF2": 0.89, "r²SCAN+rVV10 with spin–orbit coupling": 0.9}, "below_the_conduction_band_eV": {"HSE06": 1.07, "screened hybrid": 1.3, "r²SCAN+rVV10": 0.83, "rev-vdW-DF2": 0.83, "r²SCAN+rVV10 with spin–orbit coupling": 0.83}}, {"transition": "(-1/-2)", "from_the_vacuum_eV": {"HSE06": -4.34, "screened hybrid": -4.32, "r²SCAN+rVV10": -4.34, "rev-vdW-DF2": -4.38, "r²SCAN+rVV10 with spin–orbit coupling": -4.34}, "above_the_valence_band_eV": {"HSE06": 2.04, "screened hybrid": 2.34, "r²SCAN+rVV10": 1.82, "rev-vdW-DF2": 1.78, "r²SCAN+rVV10 with spin–orbit coupling": 1.79}, "below_the_conduction_band_eV": {"HSE06": 0.18, "screened hybrid": 0.41, "r²SCAN+rVV10": -0.05, "rev-vdW-DF2": -0.05, "r²SCAN+rVV10 with spin–orbit coupling": -0.06}}], "agreement_of_the_methods": "HSE06, r²SCAN+rVV10 and rev-vdW-DF2 agree on the sign of the formation energy from the elements, and span 0.47 eV, or 8% of the largest. HSE06, screened hybrid, r²SCAN+rVV10 and rev-vdW-DF2 agree on its charge at mid-gap, though a level lies close to there. From the vacuum, the 4 functionals' (+1/0) levels span 0.13 eV, or 6% of HSE06's gap. From the vacuum, the 4 functionals' (0/-1) levels span 0.06 eV, or 3% of HSE06's gap. From the vacuum, the 4 functionals' (-1/-2) levels span 0.06 eV, or 3% of HSE06's gap.", "states": [{"charge": 1, "method": "HSE06", "net_spin_μB": 3, "structure": "One Ge lies on a site of Mo, with 6 S at 2.41 Å and 6 Mo at 3.25 Å.", "largest_moments_μB": ["Mo 0.40", "Mo 0.40", "Mo 0.40", "Mo 0.40", "Mo 0.40", "Mo 0.40", "Ge 0.10"], "Bader_charges_e": ["Ge +1.39"], "one_electron_levels_in_the_gap_eV": {"HSE06": ["1.84: up, empty, 75% on Mo, 25% on S", "2.00: up, empty, 59% on S, 29% on Mo, 12% on Ge", "0.90: down, empty, 65% on Mo, 27% on S, 8% on Ge", "1.06 (×2): down, empty, 64% on Mo, 34% on S", "2.20: down, empty, 58% on S, 33% on Mo, 9% on Ge"], "r²SCAN+rVV10 with spin–orbit coupling": ["0.03: filled", "0.48 (×2): empty", "0.54: empty", "1.52 (×2): empty", "1.58: empty", "1.63: empty"]}, "charge_correction_eV": 0.74, "nearest_atoms": ["Ge 0.00 0.00 0.00", "S 0.00 1.88 -1.52", "S 1.63 -0.94 1.52", "S 1.63 -0.94 -1.52", "S -1.63 -0.94 1.52", "S 0.00 1.88 1.52", "S -1.63 -0.94 -1.52", "Mo -1.61 2.83 0.00", "Mo 1.64 -2.81 0.00", "Mo 3.25 -0.02 0.00", "Mo 1.61 2.82 0.00", "Mo -3.25 -0.02 0.00", "Mo -1.64 -2.81 0.00"], "next_states_found": [{"higher_by_eV": {"HSE06": 0.01}, "net_spin_μB": 1, "structure": "One Ge lies on a site of Mo, with 6 S at 2.41 Å and 6 Mo at 3.25 Å. Its moments are opposed (a broken-symmetry state), so this isn't a true gap between multiplets."}, {"higher_by_eV": {"HSE06": 0.22}, "net_spin_μB": 1, "structure": "One Ge lies 0.44 Å along the normal and 0.38 Å sideways from a site of Mo, with 5 S at 2.26 (×2), 2.34, 2.37 and 2.45 Å and 2 Mo at 2.91 and 2.94 Å. From it, that site's other neighbours are 1 S at 3.25 Å. The sheet bends by 0.1 Å across the cell."}]}, {"charge": 0, "method": "HSE06", "net_spin_μB": 2, "structure": "One Ge lies on a site of Mo, with 6 S at 2.38 (×4) and 2.47 (×2) Å and 4 Mo at 3.22 (×2) and 3.24 (×2) Å.", "largest_moments_μB": ["Mo 0.41", "Mo 0.41", "Mo 0.39", "Mo 0.39", "Ge 0.06"], "Bader_charges_e": ["Ge +1.39"], "one_electron_levels_in_the_gap_eV": {"HSE06": ["0.15: up, filled, 69% on Mo, 30% on S", "0.37: up, filled, 66% on Mo, 31% on S", "1.97: up, empty, 74% on Mo, 26% on S", "2.15: up, empty, 56% on S, 34% on Mo, 10% on Ge", "0.36: down, filled, 66% on Mo, 30% on S", "1.10: down, empty, 64% on Mo, 30% on S, 6% on Ge", "1.19: down, empty, 64% on Mo, 34% on S"], "r²SCAN+rVV10 with spin–orbit coupling": ["0.13: filled", "0.31: filled", "0.34: filled", "0.60: empty", "0.67: empty", "1.54: empty", "1.63: empty"]}, "nearest_atoms": ["Ge 0.00 0.00 0.00", "S 1.59 -0.93 1.51", "S -0.01 1.84 -1.51", "S 1.59 -0.93 -1.51", "S -0.01 1.84 1.51", "S -1.69 -0.98 1.52", "S -1.69 -0.98 -1.52", "Mo 3.22 0.01 0.00", "Mo 1.62 2.78 0.00", "Mo -1.62 2.81 0.00", "Mo 1.62 -2.80 0.00", "Mo -3.29 -0.05 0.00", "Mo -1.69 -2.82 0.00"], "next_states_found": [{"higher_by_eV": {"HSE06": 0.01}, "net_spin_μB": 0, "structure": "One Ge lies on a site of Mo, with 6 S at 2.38 (×4) and 2.47 (×2) Å and 4 Mo at 3.22 (×2) and 3.24 (×2) Å. Its moments are opposed (a broken-symmetry state), so this isn't a true gap between multiplets."}, {"higher_by_eV": {"HSE06": 0.02}, "net_spin_μB": 2, "structure": "One Ge lies 0.32 Å along the normal and 0.31 Å sideways from a site of Mo, with 5 S at 2.29 (×2) and 2.36 (×3) Å and 4 Mo at 2.98 (×2) and 3.27 (×2) Å. From it, that site's other neighbours are 1 S at 3.09 Å."}]}, {"charge": -1, "method": "HSE06", "net_spin_μB": 1, "structure": "One Ge lies on a site of Mo, with 6 S at 2.36 (×2) and 2.42 (×4) Å and 6 Mo at 3.22 (×2) and 3.26 (×4) Å.", "largest_moments_μB": ["Mo 0.41", "Mo 0.40", "Mo -0.07", "Mo -0.07", "Mo 0.07", "Mo 0.07", "Mo 0.05"], "Bader_charges_e": ["Ge +1.41"], "one_electron_levels_in_the_gap_eV": {"HSE06": ["0.16: up, filled, 67% on Mo, 29% on S", "0.46: up, filled, 66% on Mo, 31% on S", "0.53: up, filled, 65% on Mo, 33% on S", "2.14: up, empty, 73% on Mo, 26% on S", "0.45: down, filled, 67% on Mo, 28% on S, 5% on Ge", "0.51: down, filled, 65% on Mo, 33% on S", "1.29: down, empty, 64% on Mo, 32% on S"], "r²SCAN+rVV10 with spin–orbit coupling": ["0.17: filled", "0.41 (×2): filled", "0.49 (×2): filled", "0.79: empty"]}, "charge_correction_eV": 0.76, "nearest_atoms": ["Ge 0.00 0.00 0.00", "S 1.58 -0.91 1.50", "S 1.58 -0.91 -1.50", "S 0.01 1.90 1.50", "S 0.01 1.90 -1.50", "S -1.64 -0.95 1.51", "S -1.64 -0.95 -1.50", "Mo 1.60 -2.80 0.00", "Mo 3.22 0.02 0.00", "Mo -1.62 -2.82 0.00", "Mo 1.64 2.82 0.00", "Mo -1.58 2.85 0.00", "Mo -3.26 -0.05 0.00"]}, {"charge": -2, "method": "HSE06", "net_spin_μB": 0, "structure": "One Ge lies on a site of Mo, with 6 S at 2.39 Å and 6 Mo at 3.25 Å.", "Bader_charges_e": ["Ge +1.44"], "one_electron_levels_in_the_gap_eV": {"HSE06": ["0.51: filled, 68% on Mo, 26% on S, 6% on Ge", "0.70 (×2): filled, 64% on Mo, 34% on S"], "r²SCAN+rVV10 with spin–orbit coupling": ["0.47 (×2): filled", "0.63 (×2): filled", "0.69 (×2): filled"]}, "charge_correction_eV": 3.04, "nearest_atoms": ["Ge 0.00 0.00 0.00", "S 0.00 1.87 -1.49", "S 1.62 -0.94 -1.49", "S -1.62 -0.93 1.50", "S 1.62 -0.94 1.50", "S 0.00 1.87 1.50", "S -1.62 -0.93 -1.50", "Mo -3.25 0.00 0.00", "Mo -1.62 -2.81 0.00", "Mo -1.62 2.81 0.00", "Mo 1.63 -2.81 0.00", "Mo 1.62 2.81 0.00", "Mo 3.25 0.00 0.00"]}], "lowest_neutral_shapes_of_the_search": [{"method": "r²SCAN+rVV10, roughly, in the small cell", "above_the_lowest_eV": 0.0, "net_spin_μB": 2, "structure": "One Ge lies on a site of Mo, with 6 S at 2.40 (×4) and 2.47 (×2) Å and 6 Mo at 3.25 (×4) and 3.27 (×2) Å."}, {"method": "r²SCAN+rVV10, roughly, in the small cell", "above_the_lowest_eV": 0.12, "net_spin_μB": 2, "structure": "One Ge lies 0.34 Å along the normal and 0.40 Å sideways from a site of Mo, with 5 S at 2.29 (×2), 2.37 (×2) and 2.38 Å and 2 Mo at 2.91 Å. From it, that site's other neighbours are 1 S at 3.20 Å."}, {"method": "r²SCAN+rVV10, roughly, in the small cell", "above_the_lowest_eV": 0.25, "net_spin_μB": 0, "structure": "One Ge lies 0.67 Å along the normal and 0.17 Å sideways from a site of Mo, with 4 S at 2.22, 2.25 (×2) and 2.27 Å and 3 Mo at 3.09, 3.19 and 3.28 Å. From it, that site's other neighbours are 2 S at 2.96 and 3.15 Å."}], "run_times": ["r²SCAN+rVV10 single point in our DFT code (48 atoms): 16 s on 4 vCPUs (AMD EPYC).", "r²SCAN+rVV10 rough relaxations of the search, up to eight in turn, in our DFT code, 19 runs (48 atoms): 36 to 1,062 s each on 4 vCPUs (AMD EPYC, Intel Xeon).", "relaxations with a learned potential, and not DFT (48 atoms): 11 s on one shared H100.", "relaxations with the learned potential PET-MAD, and not DFT (48 atoms): 98 s on 16 vCPUs (AMD EPYC).", "r²SCAN+rVV10 single point in our DFT code, 6 runs (108 atoms): 25 to 116 s each on 16 vCPUs (AMD EPYC, Intel Xeon).", "r²SCAN+rVV10 relaxation in our DFT code, 12 runs (108 atoms): 41 to 146 s each on 16 vCPUs (AMD EPYC, Intel Xeon).", "HSE06 single point in our DFT code (108 atoms): 13 s on one H200.", "HSE06 relaxation in our DFT code, 9 runs (108 atoms): 129 to 591 s each on 16 vCPUs (AMD EPYC, Intel Xeon).", "HSE06 relaxation in our DFT code (108 atoms): 15 s on one H200.", "HSE06 search for a lower electronic state in our DFT code, 4 runs (108 atoms): 27 to 37 s each on one H200.", "r²SCAN+rVV10 search for a lower electronic state in our DFT code, 6 runs (108 atoms): 138 to 1,869 s each on 16 vCPUs (AMD EPYC, Intel Xeon).", "screened hybrid single point in our DFT code (108 atoms): 22 s on one H200.", "screened hybrid single point with a search for a lower electronic state in our DFT code, 4 runs (108 atoms): 33 to 79 s each on one H200.", "rev-vdW-DF2 single point in our DFT code (108 atoms): 21 s on 16 vCPUs (AMD EPYC).", "rev-vdW-DF2 relaxation with a search for a lower electronic state in our DFT code, 4 runs (108 atoms): 61 to 291 s each on 16 vCPUs (AMD EPYC, Intel Xeon).", "r²SCAN+rVV10 spin–orbit single point in our DFT code (108 atoms): 10 s on one H200.", "r²SCAN+rVV10 spin–orbit single point with a search for a lower electronic state in our DFT code, 4 runs (108 atoms): 13 to 35 s each on one H200.", "HSE06 search for a lower electronic state in our DFT code (108 atoms): 718 s on 32 vCPUs (Intel Xeon)."]}